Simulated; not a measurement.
{"formula": "Ba2AuAl4Ge3", "space_group": "P-4m2", "property": "plasma frequency and Fermi velocity", "method": {"name": "r²SCAN", "program": "The DFT code and BoltzTraP2 26.3.1", "known_error": "In our tests on 28 metals, its plasma frequencies missed the measured ones by 13% in the median and were mostly too high, most of all in the magnets Fe and FeSn, at 1.7 and 2.6 times the measured."}, "notes": ["BoltzTraP2 interpolated the bands from 3915 irreducible k-points. The sums over the Fermi surface are at 300 K, without spin–orbit coupling. The plasma frequency is Drude's, unscreened. All electrons are taken to have one mean free path λ, which isn't calculated. Correlations that make electrons heavier are left out."], "values": {"plasma_frequency_eV": 3.27, "rms_fermi_velocity_1e5_m_per_s": 6.18, "resistivity_times_mean_free_path_1e-16_ohm_m2": 32.2, "lowest_plasma_frequency_eV": 1.5, "highest_plasma_frequency_eV": 3.86, "resistivity_times_mean_free_path_along_best_axis_1e-16_ohm_m2": 23.8, "resistivity_times_mean_free_path_along_worst_axis_1e-16_ohm_m2": 108}, "structure": {"cell": {"a": 4.653, "c": 10.542}, "sites": [["Ba", "2g", 0, 0.5, 0.2455], ["Au", "1a", 0, 0, 0], ["Al", "1c", 0.5, 0.5, 0.5], ["Al", "1d", 0, 0, 0.5], ["Al", "2g", 0, 0.5, 0.8843], ["Ge", "1b", 0.5, 0.5, 0], ["Ge", "2g", 0, 0.5, 0.6249]], "relaxed_in": "r²SCAN", "starting_structure": "a calculated one from the Alexandria database"}, "ground_state": {"method": "r²SCAN", "program": "dft", "energy_above_hull_meV_per_atom": 103, "magnetic_order": "none"}, "notes_on_the_results": {"notes": ["The plasma frequency is 3.86 eV in the ab plane and 1.50 along c, with a root mean square of 3.27. On their own k-mesh, these sums have 0.24 states per eV and atom at the Fermi level.", "The resistivity times λ is 23.8 × 10⁻¹⁶ Ω m² in the ab plane and 108 along c, with a harmonic mean of 32.2."]}, "run_times": {"this_property": ["r²SCAN single point with band energies (10 atoms, 196 k-points, bands at 40 k-points): 23 s on 4 vCPUs (AMD EPYC).", "r²SCAN single point with band energies, 11 runs (10 atoms, 196 k-points): from 12 s (bands at 105 k-points) to 89 s (bands at 1,958 k-points) on 16 vCPUs (AMD EPYC), summing to 5.9 min.", "BoltzTraP2, band interpolation and Boltzmann transport, 5 runs (10 atoms): from 5 s (4 bands, 40 irreducible k-points) to 19 s (5 bands, 1,470 irreducible k-points) on 4 vCPUs (AMD EPYC), summing to 44 s.", "BoltzTraP2, band interpolation and Boltzmann transport (10 atoms, 5 bands, 3,915 irreducible k-points): 75 s on 32 vCPUs (Intel Xeon).", "Together these used 2.3 vCPU-hours."]}}